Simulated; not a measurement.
{"formula": "Ca3ZrNb2N6", "space_group": "C2/m", "property": "optical response and colour of a metal", "method": {"name": "r²SCAN", "program": "dft", "known_error": "In our tests on 21 metals, its reflectance near 633 nm missed the measured one by 4 percentage points in the median, but by 19 to 28 in copper, TiN and AuAl₂, and in an earlier test by 38 in VN."}, "notes": ["The spectrum is that of independent particles, without local fields or spin–orbit coupling. The free electrons' damping isn't calculated, but taken as 0.1 eV. The transitions between bands are smeared by 0.1 eV, and their lifetimes, which would smooth peaks and dips, are left out.", "A reflectance is a flat surface's at normal incidence, and the colour is that of its mirror reflection in daylight. They and ε are means over polarisations. The film is free-standing and has that mean ε, and the sunlight is AM1.5G. The sphere is far smaller than the wavelength, and a value for a range is a mean over photon energy. The dip is the lowest clear local minimum from 390 to 750 nm, and its place is only rough.", "The lowest plasmon is taken as the first energy at which ε₁ rises through zero with an ε₂ under 2, or under 5 if that zero is sharp. The strongest peak of energy loss can lie far higher. Over 8 eV ε₁ often grazes zero, so the plasmon can be many eV wide, and another zero could have counted. Its energy hasn't been tested against measurement."], "structure": {"cell": {"a": 5.574, "b": 9.651, "c": 5.856, "beta": 108.49}, "sites": [["Ca", "2a", 0, 0, 0], ["Ca", "4g", 0, 0.3331, 0], ["Zr", "2d", 0, 0.5, 0.5], ["Nb", "4h", 0, 0.1666, 0.5], ["N", "4i", 0.2305, 0, 0.714], ["N", "8j", 0.2416, 0.3297, 0.7139]], "relaxed_in": "r²SCAN", "starting_structure": "a calculated one from the Alexandria database"}, "values": {"unscreened_plasma_energy_of_free_electrons_eV": 4.16, "least_unscreened_plasma_energy_over_polarisations_eV": 3.55, "polarisation_of_plasmon_and_onset": "in the direction in which the crystal conducts best", "lowest_plasmon_eV": 13.77, "interband_onset_eV": null, "reflectance_percent": {"450 nm": 31, "550 nm": 24, "633 nm": 15, "650 nm": 13}, "permittivity_at_633_nm": {"ε1": 4.8, "ε2": 0.98}, "dip_in_reflectance": {"wavelength_nm": 720, "reflectance_percent": 8}, "interband_ε2": {"0.5 eV": 6.2, "0.75 eV": 2.3, "1 eV": 1.4, "1.25 eV": 1.3, "1.5 eV": 1.3, "2 eV": 0.77, "3 eV": 8.6, "5 eV": 3.0}, "colour_CIELAB": {"L*": 55, "a*": -7, "b*": -12, "C*": 14}, "sunlight_absorbed_by_an_opaque_piece_percent": 59, "daylight_through_a_10_nm_film_percent": 70, "width_of_hyperbolic_range_eV": 0.0, "absorption_of_a_small_sphere_in_water_um2_per_um3": {"400 to 700 nm": 8.0, "700 to 1350 nm": 22}, "mean_interband_ε2_from_800_to_2500_nm": 2.0}, "ground_state": {"method": "r²SCAN", "program": "dft", "energy_above_hull_meV_per_atom": 23, "magnetic_order": "none"}, "notes_on_the_results": {"notes": ["The free electrons' plasma energy is 4.16 eV (4.5 along b, 4.4 at 8° from a and 3.5 nearly perpendicular to the ab plane). The plasmon is given for light polarised in the direction in which the crystal conducts best. That polarisation's ε₁ first rises through zero at 1.56 eV, but with an ε₂ of 2.3 that is too damped to count as a plasmon. With such a loss a zero counts only if its width is under a fifth of its energy, and this one's width is 0.41 eV. The lowest zero that is sharp, or has little loss, is the plasmon at 13.77 eV.", "Up to 8 eV, the mean ε₂ of the transitions between bands has local peaks of 8.8 at 3.1 eV and 9.5 at 7.3 eV. For light polarised in the direction in which the crystal conducts best, the ε₂ of the transitions between bands is already over 1 at 0.3 eV, the lowest energy that is looked at, so no onset is given. A clear window, in which it stays under 1 just above the plasmon, is looked for only where the plasmon lies under 5 eV.", "At 633 nm, depending on the polarisation, the reflectance runs from 14 to 16%, a contrast of 2 points.", "Between 0.5 and 5 eV, a small sphere of it in water absorbs with its most prominent peak at 1.21 eV, where its cross-section for each volume is 61 μm² per μm³ and ε is −3.4 + 1.0i for the polarisation that absorbs most. The sphere's plasmon needs ε₁ near −3.5 and a small ε₂.", "From 7.72 eV to 8 eV, the highest that is looked at, ε₁ is negative for one polarisation and positive for another, and that is the widest of several such stretches. But to count as hyperbolic it has to be larger in size than ε₂ in both, and no such range is 0.05 eV wide. Within that stretch it comes nearest at 7.88 eV, where ε is −0.76 + 8.6i along b and 0.69 + 8.1i at 5° from c."]}, "run_times": {"this_property": ["r²SCAN single point with independent-particle optics (12 atoms, 448 k-points, 129 bands, k·p interpolation between the k-points): 50 s on 16 vCPUs (AMD EPYC)."]}}